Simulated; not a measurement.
{"material": "amorphous Al₂O₃", "defect": "Ce in place of Al", "method": "These results are calculated by density functional theory, in the hybrid HSE06 unless a key names another functional. The film is modelled by 6 periodic cells, with no surface, which were chosen from 8 for a low energy and a wide gap. First the learned potential PET-MAD-S 1.6 quenched them from the melt at about 60 K/ps, with springs to keep hot anions from pairing. r²SCAN then aged each by keeping whichever of over 100 local disturbances lowered it, and r²SCAN+rVV10 relaxed it to zero stress. Plain r²SCAN then relaxed its atoms once more. Each site is a random Al atom of a cell. The film only relaxes about the defect, and isn't melted or annealed with it, so an impurity that was there during growth may be bonded otherwise. Our plane-wave PAW DFT code relaxed each charge at fixed volume and spin, first in r²SCAN (500 eV) from distorted starts and from the neighbouring charges' structures, and then in HSE06 (450 eV) from the best of those, at the k-point (¼, ¼, ¼), with Γ too for the band edges. Spin–orbit coupling and zero-point motion are left out. Charged cells have Kumagai and Oba's correction, and vertical levels that of Gake et al., both in our own code, with the film's dielectric constants from perturbation theory in r²SCAN, at Γ in one to three of its cells.", "known_error": "In our tests, mostly on vacancies, H and main-group guests in oxides and nitrides, a site's thermodynamic level in HSE06 moved by 0.05 eV in VASP at the same structures (root mean square), by 0.2 in a cell four times as large, and by 0.2 with 60% more starts, which moved a mean of six sites by 0.1. Most hardly moved, and a few by 1 eV or more. Those starts moved HSE06's vertical levels by 0.4 eV, and formation energies in both HSE06 and r²SCAN by 0.2, apart from two sites in Si₃N₄. Where we compared them, HSE06's gaps of such cells lay from about 1.5 eV under measured ones (SiO₂ and AlN) to about 1 over (Nb₂O₅), so whether a level near an edge is in a real film's gap isn't settled.", "check_against_measurements": "In HSE06, eleven vertical levels in amorphous oxides were 0.9 eV from measured absorption, photoemission and detrapping energies (root mean square), which misses our bar of 0.6, though an absorption also has the attraction that these leave out. The error in a change was 1.2 eV, against 2.1 for predicting none. HSE06's thermodynamic levels in two silicate glasses failed against redox potentials in melts: under 80% of pairs were in order, and changes were worse than predicting none. A melt compensates each charge and these cells don't, and the errors follow the defect's charge, by about 1 eV for each unit.", "definitions": "A level is the Fermi level at which two relaxed charges are equal in energy, whatever barrier lies between them. A vertical level keeps the atoms of its first charge, and has no attraction between electron and hole. Each method's edges are its own highest filled and lowest empty levels of the same cell with nothing added. They can be tail states, and they and the film's own traps can lie on the miscoordinated atoms that a fast quench leaves. U is the level at which a charge gains an electron less that at which it loses one. It is given only at sites where every carrier is on or beside the defect, and the spin on the Ce changes in both steps with no bond between anions made or broken, so its mean needn't be the difference of the mean levels. A carrier counts as spread if under about half of it lies in a sphere of 15 atoms' volume. So small a cell can't hold a shallow, hydrogen-like state. A state with no unpaired electron is spin-restricted. Each method has its own state of each charge, which is the lowest that it found, except that one with a spread carrier has to be 0.7 eV lower to count, and one with a carrier trapped elsewhere 0.5 eV. Charges that weren't tried can be lower, as the film itself can trap further carriers. A bond is any contact within 0.45 Å of the covalent radii's sum that no third atom bridges at over 80°. Formation energies have the Fermi level at the method's own valence edge, and exchange atoms with fcc Ce and fcc Al. They leave out what the glass itself gained, where undoing the defect shows a gain. If the Ce held all the change, its formal valence would be the charge plus 3. An atom's spin or share is that in its Voronoi cell.", "charges_tried": ["+1", "0", "−1"], "site": "5 of 6", "place_angstrom": [0.0, 8.19, 3.4], "bonds_of_the_Al_that_was_there_in_r2scan": "O at 1.68, O at 1.77, O at 1.80, O at 1.83 Å", "the_host_cells_atoms_by_number_of_bonds_in_r2scan": {"Al": {"4": 24, "5": 18, "6": 2}, "O": {"2": 4, "3": 58, "4": 4}}, "structure_before_relaxing_made_from_the_r2scan_host": {"lattice_angstrom": [[10.76, 0.053, -0.124], [0.053, 10.451, 0.085], [-0.123, 0.085, 10.452]], "positions_angstrom": {"Al1": [5.57, 2.21, 2.63], "Al2": [6.56, 7.58, 10.44], "Al3": [8.26, 2.24, 7.97], "Al4": [1.29, 0.27, 4.81], "Al5": [3.82, 8.8, 1.04], "Al6": [1.55, 2.89, 6.32], "Al7": [9.18, 9.46, 0.87], "Al8": [4.74, 8.93, 8.48], "Al9": [1.46, 7.59, 5.53], "Al10": [5.71, 5.03, 8.74], "Al11": [4.79, 2.95, 6.31], "Al12": [0.52, 2.79, 3.82], "Al13": [7.01, 4.79, 1.19], "Al14": [9.42, 7.19, 7.05], "Al15": [5.37, 8.27, 4.06], "Al16": [2.75, 3.85, 2.06], "Al17": [10.48, 10.25, 8.64], "Al18": [10.44, 5.08, 5.86], "Al19": [2.83, 6.94, 2.74], "Al20": [4.54, 10.47, 5.92], "Al21": [7.46, 10.22, 8.78], "Al22": [10.41, 4.63, 1.31], "Al23": [8.62, 9.51, 6.16], "Al24": [3.4, 6.16, 10.21], "Al25": [3.14, 4.82, 4.74], "Al26": [3.12, 3.59, 9.37], "Al27": [5.78, 2.25, 10.0], "Al28": [2.93, 1.21, 8.31], "Al29": [8.92, 5.18, 9.27], "Al30": [6.13, 7.31, 6.44], "Al31": [8.54, 0.95, 3.16], "Al32": [6.01, 5.14, 3.85], "Al33": [3.06, 6.56, 7.48], "Al34": [6.32, 10.14, 1.97], "Al35": [1.05, 0.19, 1.58], "Al36": [1.97, 8.87, 8.66], "Al37": [7.49, 4.44, 6.65], "Al38": [0.41, 7.01, 9.93], "Al39": [7.26, 1.35, 5.45], "Al40": [3.32, 0.72, 3.01], "Al41": [8.61, 3.69, 3.66], "Al42": [7.81, 7.52, 2.64], "Al43": [0.09, 2.44, 9.64], "O44": [5.49, 1.46, 5.67], "O45": [1.37, 1.04, 3.14], "O46": [6.76, 8.82, 3.2], "O47": [6.01, 1.39, 1.1], "O48": [0.59, 1.65, 5.54], "O49": [2.71, 6.13, 5.79], "O50": [1.42, 7.17, 3.69], "O51": [3.29, 5.27, 3.04], "O52": [8.05, 2.66, 6.27], "O53": [7.42, 4.56, 4.71], "O54": [8.45, 0.11, 4.7], "O55": [7.04, 1.45, 9.08], "O56": [8.14, 3.91, 8.41], "O57": [0.55, 8.76, 9.71], "O58": [2.18, 8.19, 7.05], "O59": [5.66, 6.67, 4.78], "O60": [8.12, 8.06, 0.96], "O61": [2.06, 6.72, 9.09], "O62": [5.58, 8.93, 0.88], "O63": [3.78, 5.03, 8.49], "O64": [10.69, 9.37, 1.88], "O65": [9.83, 6.63, 8.74], "O66": [9.94, 9.14, 7.24], "O67": [5.09, 0.41, 3.1], "O68": [5.96, 3.98, 10.24], "O69": [1.73, 2.61, 9.02], "O70": [7.2, 2.04, 3.66], "O71": [0.63, 9.15, 4.82], "O72": [3.06, 0.19, 4.79], "O73": [4.6, 7.49, 7.51], "O74": [3.69, 2.42, 2.53], "O75": [8.96, 9.92, 9.63], "O76": [0.31, 1.04, 0.32], "O77": [3.44, 9.02, 9.66], "O78": [9.87, 1.58, 8.32], "O79": [6.56, 5.89, 7.41], "O80": [1.49, 0.12, 8.21], "O81": [6.68, 6.2, 2.35], "O82": [2.82, 10.17, 1.64], "O83": [3.09, 4.43, 0.42], "O84": [3.17, 2.38, 6.88], "O85": [5.46, 9.03, 5.64], "O86": [3.96, 8.22, 3.06], "O87": [7.87, 7.94, 6.38], "O88": [8.11, 0.08, 1.75], "O89": [8.69, 4.37, 1.95], "O90": [10.12, 4.03, 10.1], "O91": [0.2, 6.18, 1.0], "O92": [7.58, 5.92, 10.23], "O93": [5.14, 6.53, 10.01], "O94": [4.21, 10.43, 7.67], "O95": [2.98, 7.2, 1.03], "O96": [8.94, 5.47, 6.64], "O97": [10.19, 4.22, 4.36], "O98": [4.72, 4.14, 5.0], "O99": [0.75, 4.2, 7.04], "O100": [7.59, 0.22, 7.0], "O101": [0.03, 6.78, 6.06], "O102": [9.26, 7.51, 3.5], "O103": [5.93, 3.94, 2.46], "O104": [5.82, 3.59, 7.51], "O105": [4.11, 2.1, 9.4], "O106": [0.99, 3.67, 2.22], "O107": [6.44, 8.82, 8.99], "O108": [2.01, 3.51, 4.68], "O109": [9.7, 2.19, 3.15], "Ce110": [0.0, 8.19, 3.4]}}, "gap_in_hse06_ev": 5.31, "gap_in_r2scan_ev": 4.22, "levels": [{"charges": "+1/0", "above_valence_edge_in_hse06_ev": 2.16, "below_conduction_edge_in_hse06_ev": 3.15, "above_valence_edge_in_r2scan_ev": 1.71}, {"charges": "0/−1", "above_valence_edge_in_hse06_ev": 5.28, "below_conduction_edge_in_hse06_ev": 0.03, "above_valence_edge_in_r2scan_ev": 4.17}], "vertical_levels": [{"from_charge": "+1", "to_charge": "0", "above_valence_edge_in_hse06_ev": 3.6, "below_conduction_edge_in_hse06_ev": 1.72}, {"from_charge": "0", "to_charge": "+1", "above_valence_edge_in_hse06_ev": 0.69, "below_conduction_edge_in_hse06_ev": 4.62}, {"from_charge": "−1", "to_charge": "0", "above_valence_edge_in_hse06_ev": 3.25, "below_conduction_edge_in_hse06_ev": 2.06}], "u_by_charge_in_hse06_ev": {"0": 3.11}, "states_in_hse06": [{"charge": "+1", "unpaired_electrons": 0, "lowest_of_the_charges_tried_at_fermi_levels": "below 2.16 eV", "formation_energy_in_r2scan_ev": -1.81, "correction_included_in_hse06_ev": 0.56, "bonds_of_the_added_Ce": "O at 1.94, O at 2.10, O at 2.22, O at 2.39, O at 2.40, O at 2.90 Å", "unpaired_electrons_tried_in_either_method": [0], "starts": {"HSE06": 1, "r²SCAN": 8}, "largest_force_ev_per_angstrom": 0.009, "relaxed_positions_of_atoms_that_moved_over_0.15_angstrom": {"Al7": [9.16, 9.62, 0.8], "Al19": [3.14, 6.89, 2.82], "Al29": [8.96, 5.19, 8.99], "Al32": [5.89, 4.99, 4.1], "Al42": [7.57, 7.57, 2.46], "O49": [2.67, 6.04, 5.95], "O50": [1.74, 6.94, 3.83], "O51": [3.46, 5.2, 3.11], "O58": [2.11, 8.09, 7.16], "O60": [8.26, 8.12, 0.93], "O64": [10.63, 9.5, 1.79], "O71": [0.78, 9.03, 4.78], "O81": [6.5, 6.45, 1.7], "O90": [10.19, 4.14, 9.99], "O91": [0.15, 6.26, 1.13], "O92": [7.62, 5.9, 10.01], "O93": [5.11, 6.58, 9.86], "O96": [8.98, 5.43, 6.9], "O101": [-0.06, 6.73, 5.89], "O102": [8.84, 7.09, 3.52], "O103": [6.02, 4.08, 2.55], "Ce110": [-0.14, 7.57, 3.11]}}, {"charge": "0", "unpaired_electrons": 1, "carriers": "on or beside the defect", "lowest_of_the_charges_tried_at_fermi_levels": "above 2.16 eV and below 5.28 eV", "formation_energy_in_r2scan_ev": -0.09, "bonds_of_the_added_Ce": "O at 2.06, O at 2.33, O at 2.36, O at 2.44, O at 2.47, O at 2.94 Å", "atoms_with_most_spin": [{"atom": "Ce110", "spin": 0.99}], "unpaired_electrons_tried_in_either_method": [1], "starts": {"HSE06": 1, "r²SCAN": 10}, "largest_force_ev_per_angstrom": 0.037, "relaxed_positions_of_atoms_that_moved_over_0.15_angstrom": {"Al9": [1.54, 7.47, 5.7], "Al18": [10.34, 4.98, 5.93], "Al19": [3.22, 6.87, 2.86], "Al25": [2.95, 4.98, 4.78], "Al29": [8.93, 5.18, 8.98], "Al32": [5.8, 4.98, 4.07], "Al33": [3.09, 6.51, 7.7], "Al42": [7.62, 7.51, 2.52], "O49": [2.59, 5.89, 6.19], "O50": [1.98, 6.69, 4.05], "O51": [3.59, 5.17, 3.06], "O56": [8.07, 3.78, 8.46], "O58": [2.15, 8.08, 7.23], "O61": [2.06, 6.6, 9.26], "O64": [10.62, 9.52, 1.79], "O71": [0.94, 8.97, 4.83], "O76": [0.35, 1.2, 0.32], "O81": [6.5, 6.43, 1.74], "O86": [4.04, 8.36, 3.05], "O90": [10.16, 4.1, 9.96], "O92": [7.57, 5.88, 10.0], "O95": [3.06, 7.17, 1.16], "O96": [8.93, 5.42, 6.89], "O98": [4.56, 4.18, 5.13], "O99": [0.54, 3.97, 7.08], "O101": [-0.04, 6.69, 5.96], "O102": [8.81, 6.99, 3.59], "O103": [6.04, 4.03, 2.54], "Ce110": [-0.05, 7.48, 3.12]}}, {"charge": "−1", "unpaired_electrons": 2, "carriers": "on or beside the defect", "lowest_of_the_charges_tried_at_fermi_levels": "above 5.28 eV", "formation_energy_in_r2scan_ev": 4.08, "correction_included_in_hse06_ev": -0.15, "bonds_of_the_added_Ce": "O at 2.07, O at 2.36, O at 2.47, O at 2.56, O at 2.77, O at 2.87, Al at 3.01 Å", "atoms_with_most_spin": [{"atom": "Ce110", "spin": 1.29}, {"atom": "Al19", "spin": 0.39, "from_the_added_atom_angstrom": 3.0, "bonds": "O at 1.76, O at 1.78, O at 1.79, O at 1.86, Ce at 3.01 Å"}], "unpaired_electrons_tried_in_either_method": [2], "starts": {"HSE06": 1, "r²SCAN": 13}, "largest_force_ev_per_angstrom": 0.036, "relaxed_positions_of_atoms_that_moved_over_0.15_angstrom": {"Al6": [1.65, 3.16, 6.29], "Al9": [1.34, 7.77, 5.79], "Al16": [2.73, 3.88, 2.31], "Al18": [10.28, 5.01, 5.94], "Al19": [2.96, 7.0, 2.89], "Al22": [10.35, 4.52, 1.2], "Al24": [3.5, 6.04, 10.38], "Al25": [3.01, 5.11, 4.87], "Al26": [3.18, 3.5, 9.59], "Al29": [8.94, 5.15, 8.99], "Al32": [5.81, 5.01, 4.03], "Al33": [3.03, 6.3, 7.74], "Al42": [7.63, 7.5, 2.52], "Al43": [0.12, 2.45, 9.49], "O48": [0.72, 1.79, 5.44], "O49": [2.61, 5.12, 6.56], "O50": [2.29, 6.84, 4.62], "O51": [3.48, 5.3, 3.1], "O56": [8.07, 3.76, 8.43], "O58": [2.1, 7.91, 7.31], "O61": [2.06, 6.5, 9.33], "O63": [3.87, 4.92, 8.78], "O71": [0.78, 9.17, 4.9], "O73": [4.51, 7.39, 7.42], "O81": [6.52, 6.41, 1.75], "O83": [3.13, 4.33, 0.62], "O86": [4.01, 8.41, 3.04], "O92": [7.59, 5.86, 10.0], "O95": [3.22, 7.14, 1.14], "O96": [8.88, 5.46, 6.88], "O99": [0.34, 3.9, 7.11], "O102": [8.82, 6.95, 3.56], "O108": [1.95, 3.72, 4.56], "Ce110": [-0.01, 7.44, 3.19]}}]}